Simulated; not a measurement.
{"formula": "Ca6Rh2Pd", "space_group": "Immm", "property": "orbital make-up of the electronic states", "method": {"name": "r²SCAN, with Löwdin's projections of the states", "program": "our DFT code", "known_error": "In our tests on 61 crystals, our DFT code and VASP agreed within 0.05 eV on a centre and 1 point on a share nine times in ten, but another choice of orbitals often changes a share by 10 to 60% of itself, and typically moves a centre by 0.1 eV, or by 0.3 for an early metal's d and 0.7 for a metal's p."}, "notes": ["Our DFT code projects the states on free atoms' orbitals, made orthogonal by Löwdin's method, and our own script averages over energy, so counts and shares are approximate."], "caution": "Some of these results are doubtful; see the notes after them.", "structure": {"cell": {"a": 9.515, "b": 9.589, "c": 10.567}, "sites": [["Ca", "8l", 0, 0.3087, 0.2455], ["Ca", "8m", 0.1773, 0, 0.1592], ["Ca", "8n", 0.2804, 0.3251, 0], ["Rh", "4g", 0, 0.1882, 0], ["Rh", "4i", 0, 0, 0.3758], ["Pd", "2b", 0, 0.5, 0.5], ["Pd", "2d", 0.5, 0, 0.5]], "relaxed_in": "r²SCAN", "starting_structure": "a calculated one from the Alexandria database"}, "values": {"filled_shells": null, "shares_at_the_fermi_level_percent": null}, "ground_state": {"method": "r²SCAN", "program": "our DFT code", "energy_above_hull_meV_per_atom": 50, "magnetic_order": "ferromagnetic"}, "notes_on_the_results": {"notes": ["A run for this analysis departs from the ground state's: a moment differs by 0.29 μB. So one of the two isn't converged, or they are in different states. For that reason its figures, which follow, don't count as the crystal's values. Filled states per atom, of the shells that this analysis covers, with their centre, and in brackets their mean energies around the 10% and the 90% mark: Rh 4d, 9.0 electrons at −1.85 eV (−2.69 to −0.99); Pd 4d, 9.7 electrons at −2.52 eV (−2.92 to −1.86). Energies are from the Fermi level, and states are counted down to −12 eV. A shell may have gaps between its marks, and a little weight in a distant band can pull either one far out.", "A run for this analysis departs from the ground state's: a moment differs by 0.29 μB. So one of the two isn't converged, or they are in different states. For that reason its figures, which follow, don't count as the crystal's values. States at the Fermi level, per eV and per atom of each element: Ca 3d 0.338, Rh 4d 0.339 and Pd 4d 0.095. So the states there are 46% Ca 3d, 15% Rh 4d, 2% Pd 4d and 36% in other orbitals. The d shell of Ca is wide enough to take in part of its neighbours' states, so its share can be too high. All the states, of both spins, per eV and atom: 0.486 at the Fermi level. Below it they average 0.520 over 0.3 eV and 0.714 over 1.5 eV, and above it 0.563 and 0.736. Within 1.5 eV of the Fermi level, and averaged over about 0.1 eV, that density is highest (1.29) at the lower end of that range. It is lowest (0.42) at −0.50 eV.", "The remaining notes are on the crystal's structure and ground state.", "DFT often gives a metal weak moments that the real one lacks, so this one's may not be real."]}, "run_times": {"this_property": ["Our DFT code, r²SCAN single point with density of states, 8 runs (18 atoms, 10×10×10 k-mesh for the density of states, spin-polarised): from 3.1 min (6×6×6 k-mesh) to 7.4 min (8×8×8 k-mesh) on 16 vCPUs, summing to 39 min.", "Of these, the runs added for the analysis of the shells (methods run: r²SCAN) used 5.6 vCPU-hours.", "Of these, the runs added for the analysis of the Fermi level (methods run: r²SCAN) used 4.9 vCPU-hours.", "A calculation may also rest on runs that weren't added for it."]}}